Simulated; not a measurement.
{"property": "migration barrier of a dopant or an impurity", "host": "TaN", "host_structure": "WC-type", "guest": "Ag", "defect": "Ag on a site of Ta, paired with a vacancy of Ta", "definition": "The highest point of the lowest path that was found on which the guest can travel without end in at least one direction, counted from the defect's lowest form (a form is a relaxed local minimum). As for diffusion in equilibrium, the path needn't pass through that form, though a guest that starts there has to get out of it first. Only paths on which the vacancy stays within 4.2 Å of the guest's site count, so the path has any way that the vacancy needs round the guest as well as their exchange. At most one host atom may be on a site of another element, and it has to stay near the guest. It leaves out the energy to form the vacancy.", "method": "Plane-wave PAW DFT in our DFT code, on the host's r²SCAN lattice, with the supercell fixed and all atoms free. Forms were relaxed from many starts and joined by climbing-image elastic bands, in r²SCAN at 420 eV, in 96 sites with 2×2×2 k-points. In all it took 12 relaxations and 18 bands in r²SCAN. r²SCAN's barrier is from single points on the deciding structures, at 520 eV with 5×5×4 k-points. It has no spin polarisation. There is no zero-point, thermal, spin–orbit or added dispersion term.", "known_errors": "r²SCAN missed 10 measured activation energies of solutes in Cu and Al by 0.23 eV on average (at worst 0.56 too low). No other host was checked. The search can miss a lower form or path. A second one, with other random starts and twice the effort, moved 3 of 97 barriers by over 0.1 eV. VASP, on the same structures, came within 0.02 eV of 18 r²SCAN barriers of closed-shell defects in hosts with a gap, on average, and 0.11 at worst.", "migration_barrier_eV": {"r2SCAN": 3.12}, "r2SCAN_barrier_is_for_travel": "within the (0 0 1) plane", "highest_hop_in_which_the_guest_moves": {"top_over_the_lowest_form_eV": {"r2SCAN": 1.62}, "top_over_its_own_lower_end_in_r2SCAN_as_relaxed_eV": 1.61}, "directions": {"about": "These are r²SCAN's as relaxed, and those by extent count from form A. Directions and planes are in the conventional cell, and stand for their equivalents, which together may span more dimensions than one path does. All but the lowest had a lighter search, and so are upper bounds.", "r2SCAN_barriers_by_extent_of_travel_eV": {"within the (0 0 1) plane": 3.11, "in all three dimensions": 4.5}}, "path": {"about": "Structures and energies here are r²SCAN's as relaxed, before the final single points, and energies count from form A. A letter stands for all of a form's copies by symmetry, and a hop may be taken either way. Up to five of the lowest forms are listed, with those on the path. Other atoms than those named may lie well off their sites.", "forms": {"A": {"r2SCAN_energy_eV": 0.0, "is": "Ag on a site of Ta, with a site of Ta empty 2.9 Å from its own. Nearest to the guest are 6 N at 2.34 to 2.42 Å and 3 Ta at 2.81 to 2.83 Å."}, "B": {"r2SCAN_energy_eV": 0.65, "is": "Ag 0.7 Å from a site of Ta, with a site of Ta empty 2.9 Å from its own. Nearest to the guest are 3 N at 2.12 Å."}, "C": {"r2SCAN_energy_eV": 0.84, "is": "Ag on a site of Ta, with a site of Ta empty 4.1 Å from its own. Nearest to the guest are 6 N at 2.37 to 2.40 Å and 7 Ta at 2.83 to 2.95 Å."}, "D": {"r2SCAN_energy_eV": 5.03, "is": "Ag 0.7 Å from a site of Ta, with a site of Ta empty 2.9 Å from its own. Nearest to the guest are 2 N at 2.19 Å and 1 N at 2.61 Å."}, "E": {"r2SCAN_energy_eV": 5.19, "is": "Ag between the sites, which leaves two sites empty, 2.2 Å apart, and a host atom on another element's site. Nearest to the guest are 2 N at 2.32 to 2.34 Å, 4 Ta at 2.53 to 2.81 Å and 2 N at 2.62 to 2.67 Å."}}, "hops": [{"hop": 1, "between": ["A", "A"], "largest_moves": "Ta by 2.9 Å", "r2SCAN_energies_along_it_eV": [0.0, 0.54, 2.25, 3.0, 3.06, 3.11, 2.6, 0.8, 0.0], "is_the_highest": true}, {"hop": 2, "between": ["A", "A"], "largest_moves": "Ta by 2.7 Å", "r2SCAN_energies_along_it_eV": [0.0, 0.56, 2.03, 2.72, 2.77, 2.3, 0.82, 0.05]}, {"hop": 3, "between": ["A", "A"], "largest_moves": "Ag by 2.9 Å", "r2SCAN_energies_along_it_eV": [0.0, 0.34, 1.29, 1.61, 1.42, 0.88, 0.37, 0.01]}], "a_sequence_of_hops_that_repeats": [1, 2, 3], "at_the_highest_saddle": "Nearest to the guest are 2 N at 2.19 Å, 4 N at 2.42 to 2.50 Å and 3 Ta at 2.51 to 2.71 Å."}, "r2SCAN_as_relaxed_by_sites_in_the_supercell_eV": {"96": 3.11}, "structures": {"about": "The cells are the host's r²SCAN ones. The atoms are those within 4.5 Å of the guest, in Å from it, as r²SCAN relaxed them. The saddle needn't lie beside the lowest form.", "space_group": "P-6m2 (187)", "conventional_cell_ang": [[2.936, 0.0, 0.0], [-1.468, 2.543, 0.0], [0.0, 0.0, 2.885]], "supercell_ang": [[0.0, -10.171, 0.0], [-8.808, 5.085, 0.0], [0.0, 0.0, -11.538]], "lowest_form": ["Ag 0.00 0.00 0.00", "N 1.46 -0.95 1.55", "N 1.46 -0.95 -1.56", "N -0.02 1.84 1.51", "N -0.02 1.84 -1.51", "N -1.64 -0.93 1.51", "N -1.64 -0.93 -1.51", "Ta 1.45 -2.40 0.00", "Ta -0.04 -0.02 2.83", "Ta -0.04 -0.01 -2.83", "Ta 1.45 2.55 0.00", "Ta -1.46 2.56 0.00", "Ta -2.97 -0.04 0.00", "Ta -1.54 -2.55 0.00", "N -0.04 -3.38 1.43", "N -0.04 -3.38 -1.43", "N -2.95 1.67 1.42", "N -2.95 1.67 -1.42", "N 2.88 1.80 1.47", "N 2.88 1.80 -1.47", "Ta 2.90 -0.02 2.76", "Ta 2.90 -0.02 -2.76", "Ta 1.43 -2.55 2.89", "Ta 1.43 -2.55 -2.89", "Ta 1.44 2.56 2.89", "Ta 1.44 2.56 -2.89", "Ta -1.49 2.55 2.89", "Ta -1.49 2.55 -2.89", "Ta -1.53 -2.56 2.89", "Ta -1.53 -2.55 -2.89", "Ta -2.98 -0.02 2.89", "Ta -2.98 -0.02 -2.89"], "highest_saddle": ["Ag 0.00 0.00 0.00", "N -1.32 -0.80 1.55", "N -1.32 -0.80 -1.55", "N 0.35 1.89 1.48", "N 0.35 1.89 -1.48", "N 1.89 -0.69 1.48", "N 1.89 -0.69 -1.48", "Ta 2.32 0.97 0.00", "Ta -2.69 0.12 0.00", "Ta -1.21 -2.42 0.00", "Ta -1.04 2.65 0.00", "Ta 0.33 0.15 2.84", "Ta 0.33 0.15 -2.84", "Ta 1.81 -2.29 0.00", "N -2.60 1.83 1.42", "N -2.60 1.83 -1.42", "N 0.31 -3.21 1.42", "N 0.31 -3.21 -1.42", "Ta -2.63 0.14 2.90", "Ta -2.63 0.14 -2.90", "Ta -1.16 -2.40 2.89", "Ta -1.16 -2.40 -2.89", "Ta -1.11 2.68 2.87", "Ta -1.11 2.68 -2.87", "N 3.32 1.86 -1.49", "N 3.32 1.86 1.49", "Ta 1.80 -2.36 2.87", "Ta 1.80 -2.36 -2.87", "Ta 1.79 2.72 2.81", "Ta 1.79 2.72 -2.81", "Ta 3.31 0.13 2.85", "Ta 3.31 0.13 -2.85", "N -4.13 -0.70 1.42", "N -4.13 -0.70 -1.42", "N -2.62 -3.28 1.42", "N -2.62 -3.28 -1.42"]}, "warnings_in_any_run_including_those_set_aside": {"cutoff_below_recommended": "The cutoff of 420 eV is below the recommended 500 eV.", "neb_end_point": "The last end point has a residual force of 0.132 eV/Å, so the barrier from this end point is underestimated.", "neb_electronic_states": "The barrier may be based on energies from two different electronic states."}, "run_times": ["a stretch of the search, which is many r²SCAN relaxations and elastic bands, in our DFT code, 2 runs (95 atoms): 459 to 5,906 s each on 16 vCPUs (AMD EPYC).", "r²SCAN single point, at the higher cutoff and on the finer mesh, in our DFT code, 3 runs (95 atoms): 243 to 338 s each on 16 vCPUs (AMD EPYC)."]}